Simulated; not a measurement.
{"formula": "TiCo4Cu", "space_group": "F-43m", "property": "relaxed structure and formation energy", "method": {"name": "r²SCAN", "program": "dft", "known_error": "On magnetic metals in our tests, it missed measured formation enthalpies by 0.08 eV per atom and volumes by 2% on average. Its competing phases and elements may have used any of our builds. Put on one zero, their energies agreed within 0.13 meV per atom in nine of ten, but about one magnetic run in fifty ended in another state."}, "notes": ["A learned potential took the relaxation's first steps, and DFT finished it. No distortion of lower symmetry was looked for, except any that an order of spins or orbitals brings, so the crystal may be unstable against one.", "The hull is built from a list of measured and predicted phases of these elements, in the same method. Most of those were relaxed by a learned potential and then loosely by DFT, which in a few left the potential's cell as it was.", "In our tests the cohesive energies of 22 transition metals missed by 0.4 eV per atom on average, and a compound carries its elements' errors in proportion.", "The states at the Fermi level are averaged over about 0.1 eV.", "The formation energy is relative to ω-Ti (lower in r²SCAN than its usual form), ferromagnetic fcc Co (lower in r²SCAN than its usual form) and fcc Cu.", "Our list of phases has no other structure of this formula, so none was compared.", "r²SCAN puts the magnetic metals Cr, Fe and Co too low in energy beside many of their compounds, so one that has been made can seem unstable, most of all where that element is among its competing phases. In our tests, the formation energies of CoSb, Co₂P, Zr₂Co, HfCo₂, FeGe, FeSi and Cr₃Si lay about 0.1 to 0.2 eV per atom above measured ones, but those of Pt's alloys with Cr or Fe (CrPt₃, FePt, FePt₃ and Fe₃Pt) lay about as far below.", "r²SCAN can give a metal moments that are too large, or that the real one lacks, and can choose the wrong order."], "values": {"formation_energy_eV_per_atom": -0.063, "energy_above_hull_meV_per_atom": 73, "cohesive_energy_eV_per_atom": 4.64, "band_gap_eV": 0.0, "states_at_fermi_level_per_eV_per_atom": 0.97, "unenhanced_sommerfeld_coefficient_mJ_per_K2_per_mol_of_atoms": 2.29, "density_g_per_cm3": 8.01, "volume_Å3_per_atom": 12.0, "magnetic_order": "ferrimagnetic", "kind_of_order_is_decided_in_this_method": true, "net_moment_μB_per_formula_unit": 5.55, "dimensions_of_bonding": 3, "is_polar": false, "nearest_neighbours_Å": {"Co–Co": 2.33, "Co–Cu": 2.74, "Ti–Co": 2.74}, "neighbours": {"Ti": "12 Co at 2.74 Å and 4 Cu at 2.86 Å", "Co": "6 Co (3 at 2.33 and 3 at 2.34 Å), 3 Ti at 2.74 Å and 3 Cu at 2.74 Å [icosahedron]", "Cu": "12 Co at 2.74 Å and 4 Ti at 2.86 Å"}, "lowest_mixture_of_other_formulas": [{"formula": "Co", "share_of_atoms": 0.5}, {"formula": "TiCo", "space_group": "Pm-3m", "share_of_atoms": 0.333, "formation_energy_eV_per_atom": -0.408, "structure_is_from": "the Materials Project"}, {"formula": "Cu", "share_of_atoms": 0.167}], "energy_above_that_mixture_meV_per_atom": 73}, "structure": {"cell": {"a": 6.603}, "sites": [["Ti", "4a", 0, 0, 0], ["Co", "16e", 0.6251, 0.6251, 0.6251], ["Cu", "4c", 0.25, 0.25, 0.25]], "relaxed_in": "r²SCAN", "before_relaxation": {"source": "a calculated one from the Alexandria database", "space_group": "F-43m", "cell": {"a": 6.619}, "sites": [["Ti", "4a", 0, 0, 0], ["Co", "16e", 0.6247, 0.6247, 0.6247], ["Cu", "4c", 0.25, 0.25, 0.25]]}}, "run_times": {"relaxation_and_ground_state": ["The learned potential PET-OMat, first guess at the structure, which DFT may not use (6 atoms): 12 s on 4 vCPUs (AMD EPYC).", "r²SCAN single point (6 atoms, 5×5×5 k-mesh, spin-polarised): 24 s on 4 vCPUs (Intel Xeon).", "r²SCAN relaxation (6 atoms, 8×8×8 k-mesh, spin-polarised, 6 steps): 22 s on 4 vCPUs (Intel Xeon).", "r²SCAN relaxation (6 atoms, 8×8×8 k-mesh, spin-polarised, 7 steps): 15 s on 16 vCPUs (AMD EPYC).", "r²SCAN single point, 14 runs: from 6 s (6 atoms, 432 k-points, light settings) to 73 s (6 atoms, 11×11×11 k-mesh, spin-polarised) on 4 vCPUs (Intel Xeon), summing to 7.2 min.", "r²SCAN single point (12 atoms, 216 k-points, spin-polarised, light settings): 9 s on 16 vCPUs (AMD EPYC).", "r²SCAN single point with band energies (6 atoms, 11×11×11 k-mesh, bands at 108 k-points, spin-polarised): 49 s on 4 vCPUs (Intel Xeon).", "Together these used 42 vCPU-minutes."]}}